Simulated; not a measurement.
{"formula": "Ba3Mg2Ga4", "space_group": "C2/m", "property": "electric field gradients and quadrupole couplings", "method": {"name": "r²SCAN", "program": "dft", "known_error": "In our tests on 74 crystals, none a known magnet or with a U, 83 quadrupole couplings lay typically 10% from the measured ones, but small ones can be far off, and in four salts with nearly degenerate d orbitals Fe's Mössbauer splittings were mostly 1.6 to 3 times too large."}, "notes": ["The gradients are for atoms at rest. Vzz is the tensor's principal value of largest size. A coupling is the size of eQVzz/h, for the isotope's tabulated quadrupole moment Q (Stone, IAEA, INDC(NDS)-0833, 2021). A site's number counts its element's sites in the structure's order.", "The gradients are those of the magnetic state, whose order, uneven filling of the orbitals or slight distortion can give a site a gradient or an asymmetry that the structure's symmetry forbids. Where it makes a site's atoms differ, the largest is given. An NQR line leaves out the hyperfine field of that order, which would split it."], "caution": "Some of these results are doubtful; see the notes after them.", "structure": {"cell": {"a": 12.76, "b": 4.4, "c": 10.521, "beta": 113.34}, "sites": [["Ba", "2a", 0, 0, 0], ["Ba", "4i", 0.4109, 0, 0.3166], ["Mg", "4i", 0.3159, 0, 0.7135], ["Ga", "4i", 0.1694, 0, 0.4456], ["Ga", "4i", 0.2669, 0, 0.9527]], "relaxed_in": "r²SCAN", "starting_structure": "a calculated one from the Alexandria database"}, "values": {"sites": {"Ba1": {"Vzz_1e21_V_per_m2": -8.53, "asymmetry": 0.86, "isotope": "137Ba", "quadrupole_coupling_size_MHz": 48.7, "highest_NQR_line_MHz": 27.2}, "Ba2": {"Vzz_1e21_V_per_m2": 5.24, "asymmetry": 0.11, "isotope": "137Ba", "quadrupole_coupling_size_MHz": 29.9, "highest_NQR_line_MHz": 15.0}, "Mg": {"Vzz_1e21_V_per_m2": -1.33, "asymmetry": 0.53, "isotope": "25Mg", "quadrupole_coupling_size_MHz": 6.38, "highest_NQR_line_MHz": 1.82}, "Ga1": {"Vzz_1e21_V_per_m2": 3.82, "asymmetry": 0.79, "Vzz_axis": "at 61° to its shortest bond (to Mg)", "isotope": "69Ga", "quadrupole_coupling_size_MHz": 15.8, "highest_NQR_line_MHz": 8.68}, "Ga2": {"Vzz_1e21_V_per_m2": -4.33, "asymmetry": 0.93, "Vzz_axis": "along b", "isotope": "69Ga", "quadrupole_coupling_size_MHz": 17.9, "highest_NQR_line_MHz": 10.2}}}, "ground_state": {"method": "r²SCAN", "program": "dft", "energy_above_hull_meV_per_atom": 74, "magnetic_order": "antiferromagnetic"}, "notes_on_the_results": {"notes": ["By Löwdin's projections, Ga1's p orbital along the axis of Vzz holds 0.77 electrons, and the two across it 0.94 each on average; Ga2's p orbital along the axis of Vzz holds 0.78 electrons, and the two across it 0.84 each on average. These counts move charge from anions to cations, so they compare only between sites with like neighbours, and to about 0.03 electron. In our tests an imbalance of under 0.2 electron followed the gradient poorly.", "At Ba1, Ba2 and Mg, a coarser mesh of k-points may change the gradient by up to a quarter, or by 0.04 × 10²¹ V/m² where it is small.", "Where the asymmetry is near 1, Vzz's sign and axis say little.", "The remaining notes are on the crystal's structure and ground state.", "Each spin is spread over several atoms or lies between them. The spin density's absolute value adds up to 0.87 μB per formula unit, and the moments within atomic spheres, without their signs, to 0.24. The state that counts as parallel spins has a net moment of 0.66 μB per formula unit, though part of that state's own spin density is opposed, so that its absolute value adds up to 0.87. DFT often gives a metal weak moments that the real one lacks, so this one's may not be real."]}, "run_times": {"this_property": ["r²SCAN single point with electric field gradients (18 atoms, 405 k-points, spin-polarised): 4.9 min on 16 vCPUs (Intel Xeon).", "r²SCAN single point with electric field gradients (18 atoms, 192 k-points, spin-polarised): 17 min on 4 vCPUs (Intel Xeon).", "r²SCAN single point (18 atoms, 192 k-points, spin-polarised): 13 min on 4 vCPUs (Intel Xeon).", "r²SCAN single point (18 atoms, 192 k-points, spin-polarised): 4.0 min on 16 vCPUs (Intel Xeon).", "Together these used 4.3 vCPU-hours."]}}